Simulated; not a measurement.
{"formula": "LaIr4Ge2", "space_group": "P4_2/mnm", "property": "Mössbauer parameters", "of": {"nucleus": "193Ir"}, "method": {"name": "r²SCAN", "program": "dft", "known_error": "These runs use's own PAW data, which differ from the ground state's."}, "notes": ["Spin–orbit coupling is left out, which can move the gradients at and beside Ir. In our tests it moved some heavy elements' by next to nothing, and Bi's in Bi₂Se₃ by over half."], "structure": {"cell": {"a": 7.795, "c": 3.927}, "sites": [["La", "2a", 0, 0, 0], ["Ir", "8i", 0.1544, 0.577, 0], ["Ge", "4f", 0.2734, 0.2734, 0]], "relaxed_in": "r²SCAN", "starting_structure": "a calculated one from the Alexandria database"}, "values": {"sites": {"Ir": {"isomer_shift_mm_per_s": -0.45, "quadrupole_splitting_mm_per_s": -1.54, "Vzz_1e21_V_per_m2": -9.95, "asymmetry": 0.09, "Vzz_axis": "at right angles to c (towards a neighbouring Ir)"}}}, "ground_state": {"method": "r²SCAN", "program": "dft", "energy_above_hull_meV_per_atom": 40, "magnetic_order": "none"}, "notes_on_the_results": {"notes": ["The parameters are for atoms at rest. Velocities are for the γ ray of 73 keV. The splitting has the sign of eQVzz, for the ground level's tabulated quadrupole moment Q of +751 mb (Stone, IAEA, INDC(NDS)-0833, 2021).", "By Löwdin's projections in the DFT code, Ir's d orbitals hold 7.98 electrons, and dxy + dx²−y² − (dxz + dyz)/2 − dz² is 0.00, with z along the axis of Vzz. These counts move charge from anions to cations, so they compare only between sites with like neighbours, and to about 0.03 electron. A positive imbalance makes Vzz more positive, but uneven p orbitals, which aren't counted, often outweigh it.", "The isomer shift is against Ir metal, from the density at the nucleus by a straight line that is fitted to the measured shifts of 7 sites. So few sites make the known error itself unsure, and five of them are complex ions, which we calculated in salts of our own choice."]}, "run_times": {"this_property": ["r²SCAN single point with electric field gradients (14 atoms, 784 k-points): 94 s on 4 vCPUs (Intel Xeon).", "r²SCAN single point with electric field gradients on a coarser k-mesh as a check (14 atoms, 400 k-points): 34 s on 4 vCPUs (Intel Xeon).", "r²SCAN single point (14 atoms, 400 k-points): 63 s on 4 vCPUs (Intel Xeon).", "Together these used 13 vCPU-minutes."]}}